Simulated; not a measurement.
{"formula": "CaB4S7", "space_group": "Pmn2_1", "property": "orbital make-up of the electronic states", "method": {"name": "r²SCAN, with Löwdin's projections of the states", "program": "our DFT code", "known_error": "In our tests on 61 crystals, our DFT code and VASP agreed within 0.05 eV on a centre and 1 point on a share nine times in ten, but another choice of orbitals often changes a share by 10 to 60% of itself, and typically moves a centre by 0.1 eV, or by 0.3 for an early metal's d and 0.7 for a metal's p."}, "notes": ["Our DFT code projects the states on free atoms' orbitals, made orthogonal by Löwdin's method, and our own script averages over energy, so counts and shares are approximate.", "A shell's centre is the mean energy of the middle 80% of its filled states, over all its element's atoms, and its marks are the means around their 10% and 90% points. Its count includes its share of the bonds, so a formally empty shell has one too.", "Energies are from the valence-band top, and states are counted down to −17 eV. A shell may have gaps between its marks, so its centre is a mean and needn't be a level. Weight in a distant band can pull a mark far out, and the centre too.", "The shares of the highest filled and the lowest empty state are means over any states that are degenerate with them. Those within 0.3 eV can differ, since a flatter band nearby can outweigh that state.", "The rest of the states lies in shells that aren't named, such as most elements' outer s, or in no orbital, as between the atoms. Most metals' empty p shells aren't projected on, so their neighbours' counts and shares take in part of that weight.", "The empty d shell of Ca is projected on for the shares, and not for the counts.", "The d shell of Ca is wide enough to take in part of the neighbours' states, so its weight in the filled states can be too high.", "The remaining notes are on the crystal's structure and ground state.", "The gap in r²SCAN is typically 20 to 30% too narrow, by our tests."], "structure": {"cell": {"a": 13.165, "b": 5.469, "c": 5.27}, "sites": [["Ca", "2a", 0, 0.1569, 0], ["B", "4b", 0.1228, 0.6694, 0.3721], ["B", "4b", 0.2475, 0.1744, 0.389], ["S", "2a", 0, 0.8238, 0.4878], ["S", "4b", 0.1232, 0.3328, 0.4668], ["S", "4b", 0.1255, 0.7124, 1.0106], ["S", "4b", 0.2402, 0.8385, 0.5111]], "relaxed_in": "r²SCAN", "starting_structure": "a calculated one from the Alexandria database"}, "values": {"filled_shells": {"B 2p": {"electrons_per_atom": 2.4, "centre_eV": null, "lower_mark_eV": null, "upper_mark_eV": -2.1}, "S 3p": {"electrons_per_atom": 4.4, "centre_eV": -3.13, "lower_mark_eV": -7.3, "upper_mark_eV": -0.5}}, "shares_within_0.3_eV_of_the_valence_band_top_percent": {"S 3p": 89, "B 2p": 3, "Ca 3d": 3, "the rest": 4}, "shares_within_0.3_eV_of_the_conduction_band_bottom_percent": {"Ca 3d": 25, "B 2p": 23, "S 3p": 16, "the rest": 37}, "shares_of_the_highest_filled_state_percent": {"S 3p": 89, "B 2p": 4, "Ca 3d": 2, "the rest": 6}, "shares_of_the_lowest_empty_state_percent": {"Ca 3d": 33, "B 2p": 22, "S 3p": 13, "the rest": 32}}, "ground_state": {"method": "r²SCAN", "program": "our DFT code", "energy_above_hull_meV_per_atom": 43, "magnetic_order": "none"}, "notes_on_the_results": {"notes": ["Part of B 2p lies far down, among the s bands, which pull its lower mark down to −13.7 eV, and can pull its centre too, which comes out at −6.77 eV, so neither is given as a value."]}, "run_times": {"this_property": ["Our DFT code, r²SCAN single point with density of states, 2 runs (24 atoms, 75 k-points, 550-point k-mesh for the density of states): 37 to 47 s each on 16 vCPUs (AMD EPYC).", "Of these, the runs added for the analysis of the shells (methods run: r²SCAN) used 9.9 vCPU-minutes.", "Of these, the runs added for the analysis of the band edges (methods run: r²SCAN) used 13 vCPU-minutes.", "A calculation may also rest on runs that weren't added for it."]}}